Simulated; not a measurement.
{"material": "amorphous SiO₂/largely crystalline HfO₂ with an oxide layer of Sr, at 10.9×10¹⁴ cations/cm²", "family": "thinner and thicker dipole layers between amorphous silica and largely crystalline hafnia", "design": {"dopant": "Sr", "codopant": null, "share": 50, "cations": 12}, "added_cations_1e14_per_cm2": {"Sr": 10.88}, "method": "Learned potentials made this structure. NEP89 quenched the two films, and PET-MAD relaxed them, and then, with every mass set to 25 u, melted the middle of the stack at 5000 K, held it at 3200 K for 4.5 ps, cooled it to 1400 K in 9 ps and then to 100 K, and relaxed it. r²SCAN at 500 eV (PAW, Γ point, dipole correction) then relaxed it for up to 12 steps, towards 0.12 eV/Å. Atoms tagged 0 stayed where the potentials put them, and those tagged 2 moved as one body. The undoped stacks' and crystalline oxides' values were calculated beforehand in the DFT code, with the same PAW files. A threshold shift is the vacuum step of a blank, which is the same stack with a layer of HfO₂, less this stack's. The blank's layer has as many cations as this one. What HSE06 adds to the blank is taken from a blank with eight. No cell was tested for whether bonds still join the silica to the hafnia.", "check_against_measurements": "At this dose the method failed its check. With La, Al and Y, mean shifts from the blank were 0.37 V off, where predicting no shift gives 0.29, though the three came out in the measured order. From the stack with no layer, which wasn't the check's zero, they were 0.20 V off. The measured values were interpolated or scaled from other doses, and the other elements and quantities are unchecked at this one. Measured with Sr alone, in other stacks: the most negative of five caps of unknown dose (Kirsch et al., Applied Physics Letters, 2008), whose shifts were 0.25 to 0.6 V in size (Sivasubramani et al., VLSI Symposium 2007).", "limits": "There is no silicon channel, gate metal or fixed charge, and the layer was put at the interface by hand. The potentials have no explicit long-range electrostatics. PET-MAD's energies favour large dipoles more than r²SCAN's do, so it probably exaggerates differences between layers. The slab's free faces can set its gap. The melt's height is fixed by an assumed volume for each oxide, which the added thickness mostly repeats.", "note": "This is one small glass. Its step scatters from glass to glass by 0.6 to 1.2 V, depending on the layer, so only the mean of many is a prediction. A state's shares are as the DFT code divides it among the atoms, and another division would give other shares.", "zero_of_the_shifts": "The blank only adds HfO₂ to HfO₂, which should shift nothing, yet its vacuum step lies 0.41 ± 0.05 V from that of the stack with no layer, for an unknown cause. So the zero of these shifts is unsure by about that much, and those from the blank were mostly more negative than the measured ones.", "threshold_shift_of_all_cells_V": {"mean": -1.608, "standard_error": 0.092, "cells": 128, "mean_from_the_stack_with_no_layer": -1.198}, "r2SCAN": {"vacuum_step_hafnia_less_silica_eV": 0.986, "slab_gap_eV": 2.921, "highest_filled_state_shares": {"Si": 0.0, "O": 0.94, "Hf": 0.03, "Sr": 0.03}, "lowest_empty_state_shares": {"Si": 0.21, "O": 0.69, "Hf": 0.0, "Sr": 0.1}, "threshold_shift_V": -2.439, "largest_force_left_eV_per_angstrom": 1.178, "dopants": {"Sr": {"effective_coordination_number": 4.98, "oxygen_bond_angstrom": 2.492, "share_of_its_oxygens_on_Si": 0.54, "share_of_its_oxygens_on_Hf": 0.49}}, "Si_O_Si_bridges": 41, "oxygens_on_one_Si": 14, "O_O_bonds": 0}, "structure_from_the_learned_potentials": {"cell_angstrom": [10.5, 10.5, 30.0], "elements": "Si O O O O Si O Si O O O O O O O O Si O O O O Si Si O Si Si Si Si O O O O O O O O O Si O O O Si Si O O O Si O Si Si Si Si O O Si O O O O O O O Si Si O O Si Si O Si O O O O O O O Hf O O O O O O Hf Hf Hf Hf Hf Hf Hf O O Hf Hf Hf Hf Hf Hf Hf Hf Hf Hf O O O O O Hf O O O Hf O O Hf O O O O O O O O O O O O O Hf O O Hf O O O O O Hf O O O O O Sr O Sr O Sr O Sr Sr Sr Sr O Sr O Sr Sr O O Sr Sr O O O O O", "tags": "000001100110010111111111100010001000000110111110011101001001010011111110221112121112121112222121111112212212211121221112221222122211222211122112111111111111111111111111", "positions_angstrom": [[9.438, 1.567, 7.171], [3.667, 6.087, 7.331], [10.252, 8.343, 5.551], [7.912, 2.169, 7.324], [0.241, 3.894, 8.452], [1.887, 3.683, 13.677], [1.515, 5.582, 9.862], [0.986, 3.529, 7.079], [6.335, 0.138, 7.086], [5.316, 6.532, 9.362], [5.974, 10.257, 14.951], [3.45, 8.221, 8.854], [4.907, 9.695, 5.194], [3.131, 3.582, 12.596], [9.073, 8.654, 8.05], [9.885, 6.602, 12.661], [9.918, 5.061, 12.314], [7.013, 4.673, 9.837], [10.326, 8.024, 10.415], [7.327, 2.241, 11.232], [5.321, 2.69, 13.807], [8.446, 4.753, 14.596], [0.65, 1.028, 12.723], [5.604, 7.797, 13.925], [0.007, 5.198, 9.445], [6.342, 1.71, 7.441], [2.511, 9.424, 8.264], [1.383, 8.343, 5.754], [1.454, 10.082, 12.798], [2.467, 2.821, 7.201], [5.47, 8.047, 7.134], [5.261, 2.635, 6.625], [9.809, 5.343, 15.23], [9.355, 0.16, 6.39], [1.267, 4.969, 6.405], [10.402, 2.577, 6.315], [9.43, 6.233, 8.791], [3.481, 10.419, 5.606], [10.253, 1.352, 8.565], [1.667, 10.236, 9.39], [6.537, 6.398, 11.805], [2.72, 5.62, 6.084], [6.117, 6.373, 13.362], [9.749, 4.61, 10.761], [5.996, 2.134, 9.024], [7.309, 5.933, 14.369], [4.736, 3.734, 12.803], [7.583, 8.795, 5.805], [6.082, 9.27, 6.27], [6.465, 3.189, 10.327], [5.594, 9.47, 13.608], [9.222, 7.713, 9.36], [2.229, 6.995, 5.32], [0.887, 1.509, 11.092], [9.071, 9.065, 6.462], [2.196, 9.582, 5.035], [1.353, 2.138, 13.703], [1.453, 8.596, 7.36], [3.56, 4.339, 5.418], [7.643, 7.554, 9.896], [3.37, 10.364, 7.246], [9.451, 10.346, 10.484], [4.518, 7.212, 8.143], [3.714, 2.834, 6.104], [9.655, 0.826, 13.153], [2.278, 4.223, 15.102], [2.591, 9.457, 13.889], [6.689, 6.246, 10.203], [4.904, 5.281, 13.395], [0.243, 0.516, 9.887], [5.072, 3.608, 11.153], [3.457, 1.497, 5.175], [0.215, 9.735, 22.938], [3.72, 1.962, 23.146], [7.945, 3.555, 15.499], [8.948, 8.439, 21.288], [5.782, 0.399, 20.412], [7.218, 0.489, 24.527], [1.925, 3.296, 21.274], [7.214, 9.735, 22.94], [5.404, 2.161, 17.568], [8.703, 0.424, 20.582], [0.204, 3.408, 19.208], [5.466, 6.896, 24.958], [8.914, 7.095, 19.388], [3.718, 0.488, 24.526], [9.133, 2.056, 19.488], [7.201, 9.582, 20.823], [3.656, 4.832, 20.803], [1.966, 8.326, 23.423], [8.967, 3.08, 23.442], [8.965, 4.454, 24.912], [1.968, 1.639, 24.962], [10.127, 7.231, 15.934], [5.467, 8.326, 23.422], [0.044, 9.76, 20.774], [2.004, 2.283, 19.364], [5.262, 2.127, 19.512], [5.408, 7.057, 19.164], [7.212, 4.606, 20.831], [3.898, 9.725, 20.734], [7.216, 5.746, 24.537], [3.716, 5.746, 24.536], [0.003, 5.94, 19.109], [8.966, 6.895, 24.958], [5.465, 9.7, 24.889], [5.464, 3.276, 21.294], [1.964, 4.454, 24.911], [5.468, 3.078, 23.443], [3.698, 3.447, 19.303], [7.232, 5.797, 19.119], [3.433, 0.941, 19.848], [0.216, 5.745, 24.536], [1.928, 5.855, 21.038], [3.715, 4.486, 22.957], [0.217, 0.489, 24.526], [7.167, 8.483, 19.149], [4.071, 8.652, 19.117], [1.92, 1.94, 17.403], [0.216, 4.487, 22.956], [5.466, 4.454, 24.911], [7.217, 4.488, 22.956], [5.482, 8.491, 21.339], [0.217, 1.964, 23.147], [8.969, 9.698, 24.89], [1.965, 6.895, 24.956], [9.326, 1.563, 17.61], [3.717, 7.21, 23.141], [0.216, 7.209, 23.139], [8.967, 8.325, 23.423], [10.313, 8.746, 19.098], [8.898, 5.809, 21.058], [1.968, 3.078, 23.442], [8.968, 1.638, 24.964], [7.216, 7.209, 23.14], [7.219, 1.964, 23.148], [3.779, 5.932, 19.04], [9.393, 8.856, 15.184], [0.213, 4.778, 20.807], [5.47, 1.638, 24.965], [1.968, 9.701, 24.891], [1.965, 8.987, 21.138], [9.026, 3.283, 21.299], [3.712, 9.734, 22.938], [1.91, 7.374, 19.095], [6.716, 9.744, 12.47], [3.388, 6.612, 15.745], [8.786, 7.126, 17.31], [0.56, 10.346, 17.077], [5.483, 5.806, 20.93], [2.43, 3.394, 10.267], [1.706, 7.31, 11.57], [6.522, 4.359, 17.273], [7.059, 8.715, 16.626], [7.257, 3.061, 19.363], [7.156, 0.034, 10.306], [1.374, 7.532, 16.69], [0.149, 3.46, 16.724], [9.202, 8.92, 12.716], [2.467, 10.175, 15.301], [5.512, 6.853, 17.144], [3.91, 1.581, 15.823], [7.525, 1.681, 13.826], [0.577, 0.884, 19.796], [0.932, 4.561, 12.702], [8.802, 4.165, 13.108], [2.404, 7.86, 13.828], [4.055, 9.796, 13.137]]}, "structure_after_r2SCAN": {"cell_angstrom": [10.5, 10.5, 30.0], "elements": "Si O O O O Si O Si O O O O O O O O Si O O O O Si Si O Si Si Si Si O O O O O O O O O Si O O O Si Si O O O Si O Si Si Si Si O O Si O O O O O O O Si Si O O Si Si O Si O O O O O O O Hf O O O O O O Hf Hf Hf Hf Hf Hf Hf O O Hf Hf Hf Hf Hf Hf Hf Hf Hf Hf O O O O O Hf O O O Hf O O Hf O O O O O O O O O O O O O Hf O O Hf O O O O O Hf O O O O O Sr O Sr O Sr O Sr Sr Sr Sr O Sr O Sr Sr O O Sr Sr O O O O O", "tags": "000001100110010111111111100010001000000110111110011101001001010011111110221112121112121112222121111112212212211121221112221222122211222211122112111111111111111111111111", "positions_angstrom": [[9.438, 1.567, 7.171], [3.667, 6.087, 7.331], [10.252, 8.343, 5.551], [7.912, 2.169, 7.324], [0.241, 3.894, 8.452], [2.07, 3.284, 13.636], [1.624, 5.592, 9.685], [0.986, 3.529, 7.079], [6.335, 0.138, 7.086], [5.253, 6.567, 9.408], [5.849, 9.556, 15.088], [3.45, 8.221, 8.854], [4.907, 9.695, 5.194], [3.357, 3.017, 12.626], [9.073, 8.654, 8.05], [10.213, 6.358, 12.947], [10.157, 4.857, 12.377], [6.934, 4.666, 9.57], [10.241, 7.844, 10.502], [7.894, 2.374, 10.738], [5.603, 1.96, 13.684], [8.543, 4.24, 14.433], [0.603, 0.72, 12.761], [5.534, 7.248, 13.892], [0.072, 5.246, 9.397], [6.342, 1.71, 7.441], [2.511, 9.424, 8.264], [1.383, 8.343, 5.754], [1.507, 9.807, 12.683], [2.467, 2.821, 7.201], [5.47, 8.047, 7.134], [5.261, 2.635, 6.625], [9.979, 4.665, 15.038], [9.355, 0.16, 6.39], [1.267, 4.969, 6.405], [10.402, 2.577, 6.315], [9.43, 6.233, 8.791], [3.481, 10.419, 5.606], [10.253, 1.352, 8.565], [1.641, 10.2, 9.383], [6.532, 6.066, 11.763], [2.72, 5.62, 6.084], [6.221, 5.89, 13.337], [9.957, 4.685, 10.773], [5.954, 2.069, 8.994], [7.534, 5.584, 14.25], [5.004, 3.132, 12.829], [7.583, 8.795, 5.805], [6.082, 9.27, 6.27], [6.648, 3.146, 10.165], [5.595, 8.942, 13.635], [9.152, 7.702, 9.371], [2.229, 6.995, 5.32], [0.771, 1.328, 11.158], [9.071, 9.065, 6.462], [2.196, 9.582, 5.035], [1.365, 1.804, 13.734], [1.453, 8.596, 7.36], [3.56, 4.339, 5.418], [7.597, 7.488, 9.909], [3.37, 10.364, 7.246], [9.409, 10.139, 10.378], [4.518, 7.212, 8.143], [3.714, 2.834, 6.104], [9.64, 0.436, 13.278], [2.457, 3.864, 15.042], [2.632, 9.027, 13.714], [6.654, 6.166, 10.156], [5.186, 4.651, 13.502], [0.167, 0.443, 9.873], [5.352, 3.268, 11.208], [3.457, 1.497, 5.175], [0.206, 8.769, 22.569], [3.71, 0.995, 22.777], [7.914, 3.125, 15.349], [8.943, 7.53, 20.912], [5.771, -0.501, 20.08], [7.209, -0.478, 24.158], [1.958, 2.348, 20.902], [7.205, 8.768, 22.571], [5.607, 1.262, 17.172], [8.694, -0.474, 20.156], [0.19, 2.478, 18.936], [5.457, 5.929, 24.589], [8.94, 6.198, 19.004], [3.708, -0.479, 24.156], [9.094, 1.197, 19.119], [7.207, 8.696, 20.484], [3.677, 3.884, 20.456], [1.957, 7.36, 23.053], [8.958, 2.113, 23.073], [8.956, 3.487, 24.542], [1.959, 0.672, 24.593], [10.15, 6.662, 15.487], [5.458, 7.359, 23.053], [0.036, 8.862, 20.404], [2.02, 1.371, 19.04], [5.3, 1.213, 19.132], [5.402, 6.215, 18.972], [7.221, 3.707, 20.49], [3.885, 8.842, 20.373], [7.207, 4.779, 24.168], [3.707, 4.78, 24.167], [0.003, 4.982, 18.689], [8.957, 5.928, 24.588], [5.456, 8.734, 24.52], [5.458, 2.334, 20.91], [1.955, 3.487, 24.542], [5.459, 2.111, 23.074], [3.75, 2.534, 18.9], [7.214, 4.952, 18.798], [3.453, 0.012, 19.384], [0.207, 4.778, 24.166], [1.923, 4.908, 20.668], [3.706, 3.519, 22.588], [0.208, -0.478, 24.156], [7.185, 7.604, 18.811], [4.039, 7.774, 18.758], [1.888, 1.266, 17.058], [0.206, 3.52, 22.587], [5.457, 3.487, 24.542], [7.208, 3.521, 22.587], [5.471, 7.549, 20.926], [0.208, 0.997, 22.778], [8.96, 8.732, 24.521], [1.956, 5.928, 24.587], [9.165, 0.86, 17.124], [3.708, 6.243, 22.772], [0.206, 6.242, 22.77], [8.958, 7.358, 23.054], [10.321, 7.832, 18.762], [8.922, 4.9, 20.688], [1.959, 2.111, 23.073], [8.958, 0.671, 24.595], [7.207, 6.242, 22.77], [7.21, 0.997, 22.779], [3.815, 5.045, 18.743], [9.337, 8.442, 15.104], [0.209, 3.863, 20.473], [5.46, 0.672, 24.596], [1.959, 8.734, 24.522], [1.956, 8.098, 20.745], [9.007, 2.344, 20.926], [3.703, 8.768, 22.568], [1.902, 6.467, 18.761], [6.77, 9.212, 12.589], [3.459, 6.177, 15.489], [8.872, 6.313, 16.907], [0.536, 9.626, 16.765], [5.489, 4.886, 20.648], [2.29, 3.318, 10.404], [1.875, 7.403, 11.221], [6.274, 3.704, 16.983], [7.038, 7.795, 16.407], [7.257, 2.209, 19.008], [7.182, 0.204, 10.788], [1.323, 6.954, 16.346], [0.276, 3.034, 16.622], [9.198, 8.586, 12.696], [2.459, 9.578, 15.179], [5.496, 6.054, 16.888], [3.896, 0.927, 15.61], [7.744, 0.698, 15.257], [0.56, -0.048, 19.319], [1.178, 4.179, 12.583], [8.963, 3.872, 12.91], [2.506, 7.448, 13.498], [4.128, 9.439, 13.063]]}, "run_times": ["melt and quench of 2 cells with the learned potential PET-MAD, 64 runs (168 atoms): 3,206 to 5,577 s each on 4 vCPUs (AMD EPYC, Intel Xeon).", "r²SCAN relaxation, 128 runs (168 atoms): 98 to 1,326 s each on 16 vCPUs (AMD EPYC, Intel Xeon).", "HSE06 single point, 4 runs (168 atoms): 426 to 1,154 s each on 16 vCPUs (AMD EPYC, Intel Xeon)."]}